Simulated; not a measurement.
{"formula": "NaTbS2", "space_group": "R-3m", "property": "Seebeck coefficient against doping and temperature", "of": {"carriers": "holes"}, "method": {"name": "Boltzmann equation at a constant relaxation time, on HSE06's bands without spin–orbit coupling, as our own script fitted them to its levels and r²SCAN's", "program": "Our DFT code and BoltzTraP2 26.3.1", "known_error": "In our only tests with gaps over 1 eV in r²SCAN, on three oxides and TiCoSb, whose gaps reach 2.2 eV, it fell short of all 14 measured coefficients, typically by a third. Those tests were with spin–orbit coupling."}, "notes": ["BoltzTraP2 interpolated the bands from 315 k-points that symmetry leaves distinct, and misses further points near the edges by about 1 meV.", "Each mass is that of one parabolic band with as many holes and the same conductivity or Seebeck coefficient.", "The values without an axis are for grains of all orientations side by side.", "While one sign of carrier conducts, the coefficient depends on how the relaxation time changes with energy, and not on its length. The second set of values has scattering in proportion to the density of states, which in doped crystals missed measurements by more, nearly always falling short, and sometimes had the wrong sign.", "Doping only moves the Fermi level in the static crystal's bands, which is crude at 10²¹ per cm³. Phonon drag and polarons are left out, and whether the crystal can be so doped or so heated isn't calculated.", "The remaining notes are on the crystal's structure and ground state.", "Tb is calculated as trivalent, with its 4f electrons held in the core, so their moment and levels are left out. Its PAW file is pslibrary's, regenerated with an added f projector that was set by agreement with VASP.", "The gap in r²SCAN is usually too narrow, but the 4f levels that are left out, above all Pr's and Tb's, can really lie inside a wide gap, and make the real one narrower still."], "caution": "Some of these results are doubtful; see the notes after them.", "structure": {"cell": {"a": 3.99, "c": 19.867}, "sites": [["Na", "3a", 0, 0, 0], ["Tb", "3b", 0, 0, 0.5], ["S", "6c", 0, 0, 0.2431]], "relaxed_in": "r²SCAN", "starting_structure": "a calculated one from the Materials Project"}, "values": {"net_doping_per_cm3": [1e+18, 1e+19, 1e+20, 1e+21], "seebeck_coefficient_microvolt_per_K": {"300 K": [600, 404, 224, 94], "600 K": [720, 522, 328, 150], "900 K": [773, 575, 378, 189]}, "seebeck_coefficient_with_scattering_by_density_of_states_microvolt_per_K": {"300 K": [505, 308, 130, 70], "600 K": [636, 439, 250, 112], "900 K": [708, 510, 316, 145]}, "seebeck_coefficient_by_axis_microvolt_per_K": {"a": {"300 K": [587, 391, 211, 95], "600 K": [715, 517, 323, 153], "900 K": [774, 576, 380, 193]}, "c": {"300 K": [670, 473, 283, 91], "600 K": [738, 540, 342, 142], "900 K": [770, 572, 373, 175]}}, "conductivity_over_relaxation_time_1e18_per_ohm_m_s": {"300 K": [0.027, 0.27, 2.6, 21], "600 K": [0.023, 0.23, 2.2, 21], "900 K": [0.021, 0.21, 2.1, 20]}, "conductivity_over_relaxation_time_by_axis_1e18_per_ohm_m_s": {"a": {"300 K": [0.035, 0.34, 3.1, 23], "600 K": [0.027, 0.27, 2.6, 24], "900 K": [0.024, 0.24, 2.4, 23]}, "c": {"300 K": [0.013, 0.13, 1.4, 17], "600 K": [0.015, 0.15, 1.5, 15], "900 K": [0.014, 0.14, 1.4, 14]}}, "fermi_level_below_the_valence_band_top_eV": {"300 K": [-0.11, -0.05, 0.02, 0.12], "600 K": [-0.29, -0.17, -0.05, 0.11], "900 K": [-0.5, -0.32, -0.14, 0.07]}, "conductivity_mass_in_electron_masses": {"300 K": [1.0, 1.0, 1.1, 1.3], "600 K": [1.2, 1.2, 1.3, 1.3], "900 K": [1.3, 1.3, 1.3, 1.4]}, "seebeck_mass_in_electron_masses": {"300 K": [2.3, 2.3, 2.5, 3.4], "600 K": [2.9, 2.9, 2.9, 3.1], "900 K": [2.9, 2.9, 2.9, 2.9]}, "highest_power_factor_over_relaxation_time_1e10_W_per_m_K2_s": {"300 K": 20, "600 K": 47, "900 K": 72}, "doping_at_that_power_factor_per_cm3": {"300 K": 7e+20, "600 K": 1e+21, "900 K": 1e+21}, "seebeck_coefficient_at_that_power_factor_microvolt_per_K": {"300 K": 113, "600 K": 150, "900 K": 189}, "gap_of_these_bands_eV": 3.17}, "ground_state": {"method": "r²SCAN", "program": "our DFT code", "energy_above_hull_meV_per_atom": 0, "magnetic_order_without_4f_moments": "none"}, "notes_on_the_results": {"notes": ["The bands are r²SCAN's, corrected by a fit to HSE06's own levels at 58 k-points. Near the edges the fit misses a point that is left out of it by about 1 meV, on average.", "The bands have a gap of 3.17 eV, against a gap of 2.63 eV in r²SCAN. The 4f electrons of Tb are held in the core. That leaves out their moments, which would scatter the carriers, and their levels, which may lie in the gap and trap them.", "Within 0.3 eV of their top, the valence bands have maxima at Γ (one valley, shared by 2 bands).", "These bands leave out spin–orbit coupling, which our DFT code can't give with the PAW files that we made to hold 4f in the core. It would change the coefficient wherever it splits or moves a band's edge, and may well split the holes', which several bands share. In VASP's r²SCAN, the bands have a gap of 2.60 eV with it, and a gap of 2.66 eV without.", "The highest power factor is sought among the dopings of 10¹⁷ to 10²¹ per cm³ that give the coefficient the carriers' own sign, and leave the Fermi level within 0.5 eV of the gap. At 600 and 900 K it is still rising at one of those limits.", "The remaining notes are on the crystal's structure and ground state.", "Learned potentials relaxed some other structures of this formula and put them higher, and DFT didn't calculate them, so one may still be lower."]}, "run_times": {"this_property": ["Our DFT code, r²SCAN single point with band energies, 6 runs (4 atoms, 108 k-points): from 6 s (bands at 10 k-points) to 10 s (bands at 101 k-points) on 4 vCPUs (Intel Xeon), summing to 48 s.", "Gaussian-process model of a hybrid's correction to the bands, 3 runs: 1 to 2 s each on 4 vCPUs (AMD EPYC), summing to 4 s.", "Our DFT code, HSE06 single point with band energies, 2 runs (4 atoms, 64 k-points, light settings): 44 s (bands at 20 k-points) and 60 s (bands at 28 k-points) on 16 vCPUs (Intel Xeon).", "BoltzTraP2, band interpolation and Boltzmann transport (4 atoms, 4 bands, 315 irreducible k-points): 18 s on 4 vCPUs (AMD EPYC).", "BoltzTraP2, band interpolation and search for valleys (4 atoms, 4 bands, 315 irreducible k-points): 16 s on 4 vCPUs (AMD EPYC).", "Together these used 33 vCPU-minutes."]}}